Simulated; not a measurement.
{"title": "Selective deposition: binding and first reactions of Mo(NtBu)₂(NMe₂)₂ [bis(tert-butylimido)bis(dimethylamido)molybdenum] on bare W(110)", "notation": "A star marks what is bound to the surface. NtBu is tert-butylimido and NMe₂ is dimethylamido.", "series": [{"series": "Selective deposition: Mo(NtBu)₂(NMe₂)₂ [bis(tert-butylimido)bis(dimethylamido)molybdenum] on each surface", "what_changes": "the surface"}, {"series": "Selective deposition: each precursor on bare W(110)", "what_changes": "the precursor"}], "method": {"slab": "The slab was cut from the bulk crystal, with 4 atomic layers. The lowest 2 are held at the bulk's places. Its pattern was then repeated in a wider cell. For this record DFT relaxed all but the 42 held atoms of the slab's 84 (W₈₄), in a periodic cell of 12.94 by 12.94 Å at 118° (1.48 nm²) that is 30 Å high.", "dft": "Plane-wave PAW DFT, with a cutoff of 510 eV (around which the plane waves fade out), a 3×3 mesh of k-points shifted from Γ by 0.5 and 0.5 of a step, Gaussian smearing of 0.2 eV and a dipole correction. Each gas is one molecule in a box, at the same cutoff. Structures were converged on r²SCAN+rVV10's own forces, to 0.03 eV/Å unless a doubt says otherwise, by our optimiser, in which a learned potential only chooses the next point. Each energy is then a single point with a search for lower electronic states, magnetic ones included. The values in optB88-vdW, rev-vdW-DF2 and RPBE are such single points on r²SCAN+rVV10's structures, and not those methods' own minima or saddles. RPBE has no dispersion term, so can put a state that dispersion binds, as it does a large adsorbed molecule, far too high.", "search_for_poses": "Poses of the whole molecule were proposed by the learned potential PET-MAD-S 1.6.0 and another learned potential, from 240 starts and by brief heating. DFT relaxed 7 of the lowest. The bound state is the lowest that stayed whole, of those and of the reactions' own starts, and a lower one may exist.", "search_for_reactions": "The sorts of reaction were chosen by rule, from the molecule's groups and the face's sites. Each was searched with the potential PET-MAD (PET-MAD-S 1.6, learned from r²SCAN without spin), with D3(BJ) added, from many docked starts at a few sites of each kind and from the lowest poses, by climbing from half-made bonds and by driving them. DFT followed the likeliest paths of the likeliest sorts, going by their tops and by how firmly their products are held. A product is its own path's, and a lower one may lie at another site. A saddle has a negative curvature in DFT, and was followed down on both sides. No barrier was searched for between the gas, the bound state and a path's own start. A lower path, or another reaction altogether, may exist.", "warnings": "The optimiser's points go through the program's interface for dynamics, which can warn of a trajectory's energy whenever the search jumps to an unrelated structure. A real change of electronic state at a given structure shows against its single point, and is then listed as a doubt.", "states": "All of these are r²SCAN+rVV10's, unless a key names another method. An atom's number is its place in the cell, and a bonded neighbour is any atom within about 1.3 times the sum of the covalent radii, which at a saddle can be a mere contact. Energies count from the surface before the step, with any arriving gas far away. An imaginary wavenumber is from DFT's curvature along a direction that the optimiser's model gave, so its size is a lower limit. Where a molecule has no bound empty level, its LUMO is a state of its box. A d band's centre is taken from 10 eV below the Fermi level to 5 eV above. The dipole is the whole cell's, and is positive where its positive end is on top. Lists of vibrations hold the other atoms still, and so can give a smaller imaginary one. Positions are those of the molecule and the atoms that hold it, with the vacuum along +z."}, "known_errors": ["This method's transition states missed our check against measurements: r²SCAN+rVV10 put 18 of 19, mostly of small molecules on silicon and metals, lower against the gas than experiments do, and was off by 0.38 eV on average (76% of their mean size, or 3.7 decades in a rate at 250 °C), and rev-vdW-DF2 by 0.30 eV (59%). A second check judged r²SCAN+rVV10's mean errors by pass marks that we fixed beforehand. Its measurements are mostly of small molecules, and its desorptions mostly of weakly bound ones, near 200 K. The 55 free-energy barriers to desorption from metals were 22% off, mostly too high, which passes, but is no better than guessing one value for all (rev-vdW-DF2 was 30% off, mostly too low, and misses). Without Au and Ag r²SCAN+rVV10's error is 32%, which would miss. The 31 on bare oxides and graphite were 18% off, which passes (rev-vdW-DF2 was 29% off, and misses). The 20 prefactors of desorption were 1.5 decades off, mostly too high, which only just passes, but is no better than guessing one value for all. The 16 free-energy barriers to a first reaction on metals were 26% off, mostly too low, which misses (rev-vdW-DF2 was 26% off, mostly too low, and misses). The 14 free-energy barriers to a layer's decomposition on metals were 51% off, mostly too high, which misses, and is no better than guessing one value for all (rev-vdW-DF2 was 50% off, and misses). The worst was four times too high, in a perfect layer that left its fragments no free site, and 3 more layers gave no value. The 10 chances that a precursor reacts at a collision were 4.2 decades off, too high in 8, which misses, and is no better than guessing one value for all (rev-vdW-DF2 was 4.0 decades off, too high in 8, and misses). About half of those references are our estimates from the dose that saturates a face, whereas the calculation is for its best site. The 12 chances that H₂ or CH₄ reacts at a collision with a metal were 1.6 decades off, too high in 12, which passes (rev-vdW-DF2 was 1.0 decades off, too high in 10, and passes). The 43 full layers' densities were 27% off, which misses. On metals the outcome was right for 42 of 43 molecules that react on heating, and 18 of 27 that leave whole, which misses. Another 5 of its slowest cases hadn't ended. No rate was checked for a precursor of Mo, Ru or Hf, on a native oxide, or for any precursor on a layer.", "In r²SCAN+rVV10, 39 bound states moved by 0.02 eV on average (1% of the binding), and by 0.2 eV at most. The tops of 34 fastest reactions moved by 0.11 eV (11% of the barrier): four were lower by 0.1 to 0.5 eV, and three were higher, the worst by 0.8 and 1.2 eV. Once a slower reaction's top fell by 0.5 eV, which made it the fastest. Both searches share their potentials and their rules for sites, so they can miss the same path.", "Outside the rates, energies are electronic ones, extrapolated to no smearing, with no zero-point, thermal or entropy terms and no spin–orbit coupling. They hold for this slab and coverage, and the slab's size wasn't varied for this case.", "The face is one ideal slab, without steps, defects or impurities other than any that its description names, and it carries one such molecule in each cell.", "These are calculated steps on ideal slabs, and no forecast of whether or where a film grows, even where the methods agree. A rule that we built on such steps called 22 of 50 published cases of selective deposition rightly (44%), where always saying “no selectivity” gets 25."], "binding": {"value": {"quantity": "adsorption energy, which is negative where it binds. With its sign turned it's the barrier to desorption, if none lies in the way of adsorption", "eV": {"r²SCAN+rVV10": -5.57, "optB88-vdW": -4.79, "rev-vdW-DF2": -4.83, "RPBE": -0.54}, "agreement": "The slab's 3 methods with dispersion agree on the sign, and span 0.78 eV, or 14% of r²SCAN+rVV10's value. RPBE, without dispersion, has the same sign as r²SCAN+rVV10."}, "relaxed_poses_above_the_lowest_in_r²SCAN+rVV10_eV": "0.00, 0.04 (it reacted), 0.04 (it reacted), 0.71, 1.06, 1.10, 1.12. These are the relaxations' own energies, before any search for a lower magnetic state.", "held_by": "4 bonds between its N and the face's W and 4 bonds between its Mo and the face's W", "shortest_distances_Å": {"its N to the face's W": 1.96, "its Mo to the face's W": 2.66}, "its_most_stretched_bond": "Mo–N, by 19%", "states": {"the surface alone": {"bonded_neighbours_Å": {"W66": "10 W at 2.68 to 3.16", "W77": "10 W at 2.68 to 3.16"}, "bader_charges_e": {"W66": -0.06, "W77": -0.06}, "work_function_eV": 4.99, "d_band_centres_from_the_fermi_level_eV": {"W66": -0.19, "W77": -0.19}, "dipole_e_Å": 0.07}, "the free molecule": {"bonded_neighbours_Å": {"Mo85": "N90 1.76, N104 1.76, N115 1.97, N124 1.97", "N90": "C87 1.44, Mo85 1.76", "N104": "C101 1.44, Mo85 1.76"}, "bader_charges_e": {"Mo85": 2.28, "N90": -1.16, "N104": -1.16}, "homo_lumo_gap_eV": {"r²SCAN+rVV10": 3.37}}, "the bound molecule": {"bonded_neighbours_Å": {"W66": "N104 1.96, 10 W at 2.77 to 3.33, Mo85 2.85", "W77": "N90 1.96, 10 W at 2.77 to 3.33, Mo85 2.85", "Mo85": "N104 2.09, N90 2.09, N124 2.18, N115 2.18, W78 2.66, W82 2.66, W66 2.85, W77 2.85", "N90": "C87 1.48, W77 1.96, Mo85 2.09", "N104": "C101 1.48, W66 1.96, Mo85 2.09"}, "bader_charges_e": {"W66": 0.55, "W77": 0.56, "Mo85": 1.21, "N90": -1.22, "N104": -1.22, "sum over the atoms from the gas": -1.73}, "work_function_eV": 3.28, "dipole_e_Å": 1.47}}, "vibrations": {"method": "r²SCAN+rVV10, harmonic, with imaginary wavenumbers written as negative", "moving_atoms": "C12H30MoN4", "zero_point_energy_less_the_reactants_eV": -0.0, "wavenumbers_per_cm": [3159, 3158, 3157, 3156, 3086, 3084, 3074, 3072, 3067, 3066, 3056, 3056, 3005, 3002, 2982, 2980, 2978, 2976, 2963, 2963, 2962, 2959, 2938, 2935, 2934, 2932, 2902, 2901, 2896, 2894, 1528, 1520, 1516, 1504, 1491, 1483, 1481, 1481, 1477, 1470, 1466, 1458, 1453, 1451, 1448, 1448, 1437, 1436, 1435, 1433, 1423, 1422, 1397, 1397, 1388, 1385, 1360, 1357, 1350, 1349, 1220, 1218, 1204, 1203, 1202, 1200, 1170, 1167, 1142, 1142, 1142, 1140, 1092, 1092, 1031, 1030, 1029, 1029, 1014, 1012, 971, 963, 954, 947, 924, 923, 902, 902, 901, 900, 787, 782, 574, 553, 553, 551, 524, 518, 506, 503, 447, 441, 422, 419, 374, 373, 354, 352, 351, 347, 312, 300, 290, 284, 278, 275, 271, 268, 263, 252, 244, 244, 238, 218, 213, 206, 201, 197, 192, 179, 177, 139, 133, 123, 108, 88, 82, 75, 60, 59, 57]}, "positions_Å": "W66 -0.60 8.16 12.98; W77 -2.88 4.40 12.98; W78 -3.16 7.14 12.71; W82 -0.32 5.42 12.71; Mo85 -1.74 6.28 14.79; C86 -2.81 4.51 17.38; C87 -3.27 3.75 16.13; C88 -4.80 3.57 16.16; C89 -2.72 2.31 16.16; N90 -2.82 4.50 14.93; H91 -3.24 5.52 17.39; H92 -1.72 4.59 17.40; H93 -3.12 4.00 18.29; H94 -5.14 3.07 15.25; H95 -5.07 2.92 17.00; H96 -5.35 4.50 16.27; H97 -1.64 2.26 16.27; H98 -3.01 1.78 15.25; H99 -3.17 1.77 17.00; C100 -0.66 8.05 17.37; C101 -0.20 8.81 16.13; C102 -0.76 10.25 16.17; C103 1.32 8.99 16.16; N104 -0.66 8.06 14.93; H105 -1.75 7.95 17.39; H106 -0.23 7.04 17.39; H107 -0.35 8.55 18.29; H108 -0.48 10.79 15.25; H109 -1.84 10.30 16.28; H110 -0.31 10.79 17.00; H111 1.87 8.06 16.27; H112 1.60 9.63 17.00; H113 1.66 9.50 15.25; C114 1.36 5.77 15.34; N115 0.13 5.16 14.85; C116 0.15 3.78 15.35; H117 2.23 5.14 15.10; H118 1.49 6.77 14.90; H119 1.35 5.90 16.43; H120 1.11 3.30 15.11; H121 -0.67 3.20 14.92; H122 0.04 3.74 16.45; C123 -4.83 6.79 15.35; N124 -3.60 7.41 14.85; C125 -3.63 8.78 15.35; H126 -4.96 5.80 14.91; H127 -5.70 7.42 15.11; H128 -4.82 6.67 16.44; H129 -2.80 9.36 14.91; H130 -3.51 8.83 16.44; H131 -4.59 9.26 15.11"}, "reactions": [{"sort": "scission of one of its C–H bonds", "equation": "Mo(NtBu)₂(NMe₂)₂ → C₁₂H₂₉MoN₄* + H*, by C–H scission", "reacting_bonds": {"where_the_path's_search_began": "at a C bonded to three H and one N, with the molecule's H brought to a W atom bonded to ten W, and its C to a W atom bonded to ten W", "bonds_to_break": ["C114–H117"], "pairs_that_the_search_drew_together": ["H117–W64", "C114–W65"]}, "outcome": "One saddle was found on the path. The product has a lower form, which a learned potential found and DFT relaxed, and the way to it wasn't calculated. The reaction energy is that form's.", "values": [{"quantity": "barrier, from the bound molecule to the highest saddle", "eV": {"r²SCAN+rVV10": 0.4, "optB88-vdW": 0.47, "rev-vdW-DF2": 0.39, "RPBE": 0.44}, "agreement": "The slab's 3 methods with dispersion span 0.08 eV, or 20% of r²SCAN+rVV10's value."}, {"quantity": "energy of the highest saddle, from the reactants apart", "eV": {"r²SCAN+rVV10": -5.17, "optB88-vdW": -4.32, "rev-vdW-DF2": -4.44, "RPBE": -0.1}, "agreement": "The slab's 3 methods with dispersion agree on the sign, and span 0.85 eV, or 16% of r²SCAN+rVV10's value. RPBE, without dispersion, has the same sign as r²SCAN+rVV10."}, {"quantity": "reaction energy with all the products on the surface, from the reactants apart", "eV": {"r²SCAN+rVV10": -6.6, "optB88-vdW": -5.53, "rev-vdW-DF2": -5.7, "RPBE": -1.37}, "agreement": "The slab's 3 methods with dispersion agree on the sign, and span 1.07 eV, or 16% of r²SCAN+rVV10's value. RPBE, without dispersion, has the same sign as r²SCAN+rVV10."}], "notes": ["In the potential, 1 of the 30 paths that were found reached the product with no saddle."], "states": [{"state": "the path's start", "is": "a minimum", "energy_eV": -5.57, "lengths_Å": {"C114–H117": 1.1, "H117–W64": 2.88, "C114–W65": 2.95}, "bonded_neighbours_Å": {"W64": "10 W at 2.58 to 3.14", "W65": "10 W at 2.66 to 3.21", "C114": "H118 1.10, H119 1.10, H117 1.10, N115 1.46", "H117": "C114 1.10"}, "bader_charges_e": {"W64": -0.05, "W65": -0.02, "C114": 0.32, "H117": 0.0, "sum over the atoms from the gas": -1.73}, "work_function_eV": 3.27, "dipole_e_Å": 1.47, "other_bonds_since_the_reactants": "W66–Mo85, W66–N104, W77–Mo85, W77–N90, W78–Mo85, W78–N124, W82–Mo85 and W82–N115 formed"}, {"state": "the saddle", "is": "a saddle", "energy_eV": -5.17, "lengths_Å": {"C114–H117": 1.54, "H117–W64": 2.07, "C114–W65": 2.43}, "imaginary_wavenumber_per_cm": 929, "bonded_neighbours_Å": {"W64": "H117 2.07, 10 W at 2.59 to 3.18", "W65": "H117 1.84, C114 2.43, 10 W at 2.68 to 3.26", "C114": "H118 1.08, H119 1.09, N115 1.43, W65 2.43", "H117": "W65 1.84, W64 2.07"}, "bader_charges_e": {"W64": 0.05, "W65": 0.2, "C114": 0.16, "H117": -0.23, "sum over the atoms from the gas": -2.01}, "work_function_eV": 3.29, "dipole_e_Å": 1.46, "other_bonds_since_the_reactants": "W66–Mo85, W66–N104, W77–Mo85, W77–N90, W78–Mo85, W78–N124, W82–Mo85 and W82–N115 formed"}, {"state": "the path's end", "is": "a minimum", "energy_eV": -5.99, "lengths_Å": {"C114–H117": 2.44, "H117–W64": 1.91, "C114–W65": 2.32}, "bonded_neighbours_Å": {"W64": "H117 1.91, 10 W at 2.59 to 3.12", "W65": "H117 2.09, C114 2.32, 10 W at 2.67 to 3.22", "C114": "H118 1.08, H119 1.09, N115 1.44, W65 2.32, W82 2.46", "H117": "W69 1.86, W64 1.91, W65 2.09"}, "bader_charges_e": {"W64": 0.14, "W65": 0.26, "C114": -0.03, "H117": -0.5, "sum over the atoms from the gas": -2.46}, "work_function_eV": 3.32, "dipole_e_Å": 1.44, "other_bonds_since_the_reactants": "W65–H117, W66–Mo85, W66–N104, W69–H117, W77–Mo85, W77–N90, W78–Mo85, W78–N124 and 3 more formed"}, {"state": "the settled product", "bonded_neighbours_Å": {"W64": "H119 2.14, C114 2.45, 10 W at 2.66 to 3.14", "W65": "C114 2.26, 10 W at 2.65 to 3.18", "C114": "H118 1.12, H119 1.13, N115 1.45, W65 2.26, W82 2.39, W64 2.45", "H117": "W68 1.91, W69 2.02, W73 2.05"}, "bader_charges_e": {"W64": 0.1, "W65": 0.17, "C114": -0.15, "H117": -0.5}, "work_function_eV": 3.29, "dipole_e_Å": 1.46}], "vibrations_at_its_top": {"method": "r²SCAN+rVV10, harmonic, with imaginary wavenumbers written as negative", "moving_atoms": "C12H30MoN4", "zero_point_energy_less_the_reactants_eV": -0.16, "wavenumbers_per_cm": [3191, 3164, 3154, 3150, 3121, 3087, 3082, 3076, 3070, 3067, 3061, 3059, 3057, 3046, 3021, 3005, 2992, 2982, 2976, 2966, 2966, 2962, 2952, 2942, 2938, 2933, 2905, 2902, 2896, 1638, 1526, 1514, 1505, 1498, 1489, 1482, 1481, 1477, 1473, 1467, 1461, 1452, 1451, 1449, 1441, 1436, 1436, 1434, 1432, 1424, 1408, 1398, 1389, 1386, 1361, 1358, 1351, 1349, 1236, 1221, 1219, 1205, 1203, 1200, 1178, 1170, 1166, 1144, 1140, 1118, 1110, 1094, 1031, 1030, 1030, 1017, 1013, 997, 972, 968, 957, 944, 925, 924, 905, 903, 902, 900, 791, 785, 780, 682, 574, 556, 553, 541, 529, 520, 510, 502, 477, 450, 420, 416, 370, 368, 355, 354, 345, 336, 311, 305, 295, 286, 280, 275, 275, 269, 261, 256, 249, 240, 232, 215, 212, 208, 203, 193, 182, 174, 141, 138, 125, 114, 87, 81, 78, 60, 46, -14, -930]}, "positions_Å": {"the saddle": "W64 2.37 3.77 12.55; W65 2.18 6.54 12.70; W66 -0.61 8.20 12.96; W77 -2.86 4.40 12.98; W78 -3.17 7.15 12.71; W82 -0.34 5.43 12.69; Mo85 -1.73 6.29 14.77; C86 -2.74 4.52 17.38; C87 -3.21 3.76 16.14; C88 -4.73 3.56 16.19; C89 -2.63 2.33 16.16; N90 -2.78 4.51 14.94; H91 -3.17 5.53 17.40; H92 -1.65 4.61 17.39; H93 -3.04 4.01 18.30; H94 -5.08 3.07 15.27; H95 -4.98 2.90 17.02; H96 -5.28 4.49 16.33; H97 -1.55 2.30 16.23; H98 -2.94 1.78 15.26; H99 -3.04 1.79 17.02; C100 1.32 9.02 16.17; C101 -0.20 8.81 16.13; C102 -0.62 7.98 17.35; C103 -0.79 10.23 16.22; N104 -0.66 8.09 14.91; H105 1.89 8.11 16.33; H106 1.67 9.49 15.24; H107 1.58 9.71 16.97; H108 -1.71 7.85 17.37; H109 -0.15 6.99 17.31; H110 -0.32 8.45 18.28; H111 -0.52 10.80 15.33; H112 -0.36 10.74 17.08; H113 -1.87 10.25 16.33; C114 1.44 5.95 14.94; N115 0.20 5.26 14.82; C116 0.33 3.94 15.43; H117 2.43 5.25 13.99; H118 1.31 7.02 15.01; H119 2.08 5.58 15.75; H120 1.28 3.47 15.13; H121 -0.50 3.30 15.10; H122 0.31 3.99 16.53; C123 -4.81 6.78 15.36; N124 -3.60 7.41 14.85; C125 -3.63 8.78 15.35; H126 -4.94 5.78 14.92; H127 -5.69 7.40 15.13; H128 -4.79 6.65 16.45; H129 -2.81 9.37 14.91; H130 -3.51 8.82 16.44; H131 -4.59 9.25 15.11", "the settled product": "W64 2.33 3.80 12.61; W65 2.16 6.59 12.60; W66 -0.58 8.15 12.98; W68 5.01 2.16 12.65; W69 4.85 4.93 12.64; W73 -5.41 3.28 12.67; W77 -2.90 4.41 12.97; W78 -3.15 7.15 12.73; W82 -0.31 5.36 12.71; Mo85 -1.70 6.24 14.78; C86 -2.90 4.31 17.39; C87 -3.34 3.67 16.06; C88 -4.88 3.57 16.09; C89 -2.86 2.21 15.96; N90 -2.85 4.48 14.92; H91 -3.23 5.35 17.43; H92 -1.81 4.30 17.51; H93 -3.33 3.78 18.24; H94 -5.25 3.19 15.13; H95 -5.18 2.84 16.84; H96 -5.37 4.51 16.32; H97 -3.38 1.72 15.12; H98 -3.15 1.66 16.86; H99 -1.79 2.09 15.82; C100 1.44 8.33 16.29; C101 -0.08 8.50 16.19; C102 -0.73 7.72 17.34; C103 -0.38 10.00 16.32; N104 -0.59 7.96 14.92; H105 1.71 7.27 16.36; H106 1.94 8.76 15.42; H107 1.81 8.83 17.19; H108 -1.82 7.84 17.33; H109 -0.49 6.65 17.25; H110 -0.36 8.06 18.31; H111 0.08 10.54 15.47; H112 0.06 10.39 17.24; H113 -1.44 10.22 16.33; C114 1.45 5.31 14.32; N115 0.12 5.04 14.82; C116 0.15 3.89 15.72; H117 5.79 3.52 13.73; H118 1.93 6.21 14.78; H119 2.13 4.46 14.64; H120 0.68 3.04 15.27; H121 -0.85 3.59 15.96; H122 0.68 4.17 16.65; C123 -4.75 6.85 15.42; N124 -3.52 7.43 14.89; C125 -3.49 8.81 15.38; H126 -4.93 5.87 14.98; H127 -5.61 7.51 15.21; H128 -4.69 6.73 16.52; H129 -2.63 9.35 14.97; H130 -3.43 8.86 16.47; H131 -4.42 9.33 15.09"}}, {"sort": "scission of its Mo–NMe₂ bond", "equation": "Mo(NtBu)₂(NMe₂)₂ → Mo(NtBu)₂(NMe₂)* + NMe₂*", "reacting_bonds": {"where_the_path's_search_began": "with the molecule's Mo brought to a W atom bonded to ten W, and its N to a W atom bonded to ten W", "bonds_to_break": ["Mo85–N115"], "pairs_that_the_search_drew_together": ["Mo85–W77", "N115–W76"]}, "outcome": "One saddle was found on the path.", "doubts": ["Some of these results are doubtful; see the notes after them."], "values": [{"quantity": "barrier, from the bound molecule to the highest saddle", "eV": {"r²SCAN+rVV10": 0.12, "optB88-vdW": 0.0, "rev-vdW-DF2": 0.08, "RPBE": -0.44}, "agreement": "The slab's 3 methods with dispersion span 0.12 eV, or 100% of r²SCAN+rVV10's value. RPBE, without dispersion, has the opposite sign to r²SCAN+rVV10."}, {"quantity": "energy of the highest saddle, from the reactants apart", "eV": {"r²SCAN+rVV10": -5.44, "optB88-vdW": -4.79, "rev-vdW-DF2": -4.75, "RPBE": -0.97}, "agreement": "The slab's 3 methods with dispersion agree on the sign, and span 0.69 eV, or 13% of r²SCAN+rVV10's value. RPBE, without dispersion, has the same sign as r²SCAN+rVV10."}, {"quantity": "reaction energy with all the products on the surface, from the reactants apart", "eV": {"r²SCAN+rVV10": -6.08, "optB88-vdW": -5.35, "rev-vdW-DF2": -5.34, "RPBE": -1.51}, "agreement": "The slab's 3 methods with dispersion agree on the sign, and span 0.74 eV, or 12% of r²SCAN+rVV10's value. RPBE, without dispersion, has the same sign as r²SCAN+rVV10."}], "notes": ["In the potential, 2 of the 36 paths that were found reached the product with no saddle."], "states": [{"state": "the saddle", "is": "a saddle", "energy_eV": -5.44, "lengths_Å": {"Mo85–N115": 3.36, "Mo85–W77": 2.67, "N115–W76": 2.06}, "imaginary_wavenumber_per_cm": 51, "bonded_neighbours_Å": {"W76": "N115 2.06, 10 W at 2.72 to 3.26", "W77": "Mo85 2.67, 10 W at 2.69 to 3.23", "Mo85": "N90 1.96, N104 1.96, N124 1.99, W77 2.67, W82 2.69, W81 2.87", "N115": "C116 1.45, C114 1.46, W76 2.06"}, "bader_charges_e": {"W76": 0.45, "W77": 0.01, "Mo85": 1.3, "N115": -1.16, "sum over the atoms from the gas": -1.48}, "work_function_eV": 3.34, "dipole_e_Å": 1.43, "other_bonds_since_the_reactants": "W81–Mo85, W81–N90, W82–Mo85 and W82–N104 formed"}, {"state": "the path's end", "is": "a minimum", "energy_eV": -6.08, "lengths_Å": {"Mo85–N115": 4.06, "Mo85–W77": 2.63, "N115–W76": 2.25}, "bonded_neighbours_Å": {"W76": "N115 2.25, 10 W at 2.68 to 3.25", "W77": "Mo85 2.63, 10 W at 2.70 to 3.21", "Mo85": "N90 1.94, N104 1.96, N124 1.99, W77 2.63, W82 2.70, W81 2.95", "N115": "C114 1.47, C116 1.47, W72 2.17, W76 2.25"}, "bader_charges_e": {"W76": 0.33, "W77": 0.0, "Mo85": 1.28, "N115": -1.2, "sum over the atoms from the gas": -1.6}, "work_function_eV": 3.24, "dipole_e_Å": 1.5, "other_bonds_since_the_reactants": "W72–N115, W81–Mo85, W81–N90, W82–Mo85 and W82–N104 formed"}], "notes_on_the_results": {"doubts": ["At the path's start Mo85–N115 parted already. No saddle was located for that, and one may lie higher.", "At the saddle none of the step's own bonds is clearly forming or breaking: each is either well beyond a bond's length or little changed by the unstable mode, in which H122 moves most. So it's either a very loose saddle or that of another motion on the way, such as a group's turning. Values that rest on it are this path's, and a better path may lie lower."]}}, {"sort": "scission of its Mo–NtBu bond", "equation": "Mo(NtBu)₂(NMe₂)₂ → Mo(NtBu)(NMe₂)₂* + NtBu*", "reacting_bonds": {"where_the_path's_search_began": "with the molecule's Mo brought to a W atom bonded to ten W, and its N to a W atom bonded to ten W", "bonds_to_break": ["Mo85–N104"], "pairs_that_the_search_drew_together": ["Mo85–W77", "N104–W82"]}, "outcome": "One saddle was found on the path.", "doubts": ["Some of these results are doubtful; see the notes after them."], "values": [{"quantity": "barrier, from the bound molecule to the highest saddle", "eV": {"r²SCAN+rVV10": 0.39, "optB88-vdW": 0.3, "rev-vdW-DF2": 0.38, "RPBE": -0.1}, "agreement": "The slab's 3 methods with dispersion span 0.09 eV, or 23% of r²SCAN+rVV10's value. RPBE, without dispersion, has the opposite sign to r²SCAN+rVV10."}, {"quantity": "energy of the highest saddle, from the reactants apart", "eV": {"r²SCAN+rVV10": -5.18, "optB88-vdW": -4.5, "rev-vdW-DF2": -4.45, "RPBE": -0.64}, "agreement": "The slab's 3 methods with dispersion agree on the sign, and span 0.73 eV, or 14% of r²SCAN+rVV10's value. RPBE, without dispersion, has the same sign as r²SCAN+rVV10."}, {"quantity": "reaction energy with all the products on the surface, from the reactants apart", "eV": {"r²SCAN+rVV10": -6.84, "optB88-vdW": -6.0, "rev-vdW-DF2": -6.01, "RPBE": -2.14}, "agreement": "The slab's 3 methods with dispersion agree on the sign, and span 0.84 eV, or 12% of r²SCAN+rVV10's value. RPBE, without dispersion, has the same sign as r²SCAN+rVV10."}], "notes": ["Where two minima follow each other on the path, the saddle between them wasn't located. They can differ in conformation or in bonding."], "states": [{"state": "the saddle", "is": "a saddle", "energy_eV": -5.18, "lengths_Å": {"Mo85–N104": 3.57, "Mo85–W77": 2.65, "N104–W82": 1.83}, "imaginary_wavenumber_per_cm": 93, "bonded_neighbours_Å": {"W77": "Mo85 2.65, 10 W at 2.70 to 3.22", "W82": "N104 1.83, 10 W at 2.73 to 3.34, Mo85 3.42", "Mo85": "N90 1.95, N124 1.97, N115 2.10, W77 2.65, W81 2.79, W76 2.84, W82 3.42", "N104": "C101 1.45, W82 1.83"}, "bader_charges_e": {"W77": 0.03, "W82": 0.63, "Mo85": 1.2, "N104": -1.21, "sum over the atoms from the gas": -1.52}, "work_function_eV": 3.19, "dipole_e_Å": 1.55, "other_bonds_since_the_reactants": "W76–Mo85, W76–N115, W81–Mo85 and W81–N90 formed"}, {"state": "the path's end", "is": "a minimum", "energy_eV": -6.84, "lengths_Å": {"Mo85–N104": 5.52, "Mo85–W77": 2.65, "N104–W82": 3.24}, "bonded_neighbours_Å": {"W77": "Mo85 2.65, 10 W at 2.69 to 3.24", "W82": "10 W at 2.67 to 3.20, Mo85 3.38", "Mo85": "N90 1.93, N124 1.95, N115 2.10, W77 2.65, W81 2.78, W76 2.91, W82 3.38", "N104": "C101 1.50, W71 2.10, W66 2.12, W65 2.14"}, "bader_charges_e": {"W77": 0.01, "W82": 0.05, "Mo85": 1.2, "N104": -1.35, "sum over the atoms from the gas": -1.76}, "work_function_eV": 3.16, "dipole_e_Å": 1.57, "other_bonds_since_the_reactants": "W65–N104, W66–N104, W71–N104, W76–Mo85, W76–N115, W81–Mo85, W81–N90 and W82–Mo85 formed"}], "notes_on_the_results": {"doubts": ["Mo85–N104 parted between the path's start and intermediate 1, where no saddle was located, so the saddles given are those of other parts of the step.", "By the path's start, W76–Mo85, W76–N115, W81–Mo85 and W82–Mo85 formed, and Mo85–N115 parted too. The energies include that."]}}], "rates": {"about": "Rates are by transition-state theory, from each named method's energies on r²SCAN+rVV10's structures, with a value for each temperature. The spread is the range of the methods' logarithms. rev-vdW-DF2 and optB88-vdW are close kin, so their agreement shows little. Gases are ideal, with their translation, rigid rotation, symmetry number and spin. Calculated vibrations are r²SCAN+rVV10's harmonic ones, of the whole molecule and of the surface's light atoms that it engages. A small imaginary one counts as real, and any under 50 cm⁻¹ is raised to that. Estimated vibrations come from a rule of ours, which turns a gas's rigid motions into soft vibrations and is fitted to calculated ones, so their prefactors are only typical ones. On 919 calculated states, most of them outside that fit, it misses the free energy's thermal part by 12% on average (about 13-fold in a rate at 280 °C), and by far more with bulky ligands, so it's shifted to match a like calculated state where there is one. Every site is taken to cover 0.2 nm², to match the calculated one, to ignore its neighbours and to trap each molecule that strikes it while it's empty. Desorption follows from that by detailed balance. “At once” marks a constant over kT/h, about 10¹³ s⁻¹, where this theory fails and no spread is given. A reaction's rate is how fast an unreacted site is converted for good, if that were its only reaction. A product can fall back until its by-product leaves, or until a further step uses it up, which is assumed to take a second. Only the time that a site spends unreacted is counted, so a rate can exceed that step's. An H atom that splits off an arriving molecule on a metal is assumed not to return. The rate includes the wait for a molecule, so it can't exceed the collisions, and methods that all reach that limit may still differ on the barrier. Tunnelling, other conformers and a weakly bound molecule's free gliding are left out, so the spread isn't the whole error. These are single steps on an ideal face, and not rates of growth.", "celsius": [150, 250, 350, 450], "gas_pressure_Pa": 10, "log10_collisions_with_a_site_per_second": [4.2, 4.1, 4.1, 4.0], "the_whole_molecule": {"vibrations": "calculated", "entropy_of_adsorption_J_per_mol_K_at_250_C_and_1_bar": -318, "desorption": {"log10_prefactor_per_second_at_250_C": 24.5, "arrhenius_activation_energy_eV_at_250_C": {"r²SCAN+rVV10": 5.58, "rev-vdW-DF2": 4.85, "optB88-vdW": 4.81}, "log10_rate_constant_per_second": {"r²SCAN+rVV10": [-42.0, -29.3, -20.7, -14.5], "rev-vdW-DF2": [-33.3, -22.2, -14.7, -9.4], "optB88-vdW": [-32.8, -21.8, -14.4, -9.1], "spread": [9.2, 7.5, 6.3, 5.4]}}, "log10_share_of_sites_taken_if_it_did_not_react": {"r²SCAN+rVV10": [0.0, 0.0, 0.0, 0.0], "rev-vdW-DF2": [0.0, 0.0, 0.0, 0.0], "optB88-vdW": [0.0, 0.0, 0.0, 0.0], "spread": [0.0, 0.0, 0.0, 0.0]}}, "reactions": [{"equation": "Mo(NtBu)₂(NMe₂)₂ → C₁₂H₂₉MoN₄* + H*, by C–H scission", "vibrations": "calculated and estimated", "over_its_transition_state_from_the_bound_molecule": {"log10_prefactor_per_second_at_250_C": 13.1, "arrhenius_activation_energy_eV_at_250_C": {"r²SCAN+rVV10": 0.28, "rev-vdW-DF2": 0.27, "optB88-vdW": 0.35}, "log10_rate_constant_per_second": {"r²SCAN+rVV10": [9.8, 10.5, 10.9, 11.2], "rev-vdW-DF2": [10.0, 10.6, 11.0, 11.3], "optB88-vdW": [9.0, 9.8, 10.3, 10.7], "spread": [1.0, 0.8, 0.7, 0.6]}}, "log10_reverse_rate_constant_per_second": {"r²SCAN+rVV10": [-4.3, -1.2, 1.0, 2.5], "rev-vdW-DF2": [-2.2, 0.5, 2.4, 3.8], "optB88-vdW": [-1.6, 1.0, 2.8, 4.1], "spread": [2.7, 2.2, 1.8, 1.6]}, "log10_chance_that_a_colliding_molecule_reacts_before_it_leaves": {"r²SCAN+rVV10": [0.0, 0.0, 0.0, 0.0], "rev-vdW-DF2": [0.0, 0.0, 0.0, 0.0], "optB88-vdW": [0.0, 0.0, 0.0, 0.0], "spread": [0.0, 0.0, 0.0, 0.0]}, "log10_rate_per_site_per_second_if_it_were_the_only_reaction": {"r²SCAN+rVV10": [4.2, 4.1, 4.1, 4.0], "rev-vdW-DF2": [4.2, 4.1, 4.1, 4.0], "optB88-vdW": [4.2, 4.1, 4.1, 4.0], "spread": [0.0, 0.0, 0.0, 0.0]}}, {"equation": "Mo(NtBu)₂(NMe₂)₂ → Mo(NtBu)₂(NMe₂)* + NMe₂*", "vibrations": "calculated", "over_its_transition_state_from_the_bound_molecule": {"log10_rate_constant_per_second": {"r²SCAN+rVV10": [12.9, "at once", "at once", "at once"], "rev-vdW-DF2": ["at once", "at once", "at once", "at once"], "optB88-vdW": ["at once", "at once", "at once", "at once"]}}, "log10_rate_per_site_per_second_if_it_were_the_only_reaction": {"r²SCAN+rVV10": [4.2, 4.1, 4.0, 4.0], "rev-vdW-DF2": [4.2, 4.1, 4.0, 3.9], "optB88-vdW": [4.2, 4.1, 4.1, 4.0], "spread": [0.0, 0.0, 0.1, 0.1]}}, {"equation": "Mo(NtBu)₂(NMe₂)₂ → Mo(NtBu)(NMe₂)₂* + NtBu*", "vibrations": "calculated and estimated", "over_its_transition_state_from_the_bound_molecule": {"log10_prefactor_per_second_at_250_C": 14.0, "log10_rate_constant_per_second": {"r²SCAN+rVV10": [9.4, 10.3, 10.9, 11.3], "rev-vdW-DF2": [9.4, 10.3, 10.9, 11.3], "optB88-vdW": [10.4, 11.1, 11.6, 11.9], "spread": [1.0, 0.8, 0.7, 0.6]}}, "log10_rate_per_site_per_second_if_it_were_the_only_reaction": {"r²SCAN+rVV10": [4.2, 4.1, 4.1, 4.0], "rev-vdW-DF2": [4.2, 4.1, 4.1, 4.0], "optB88-vdW": [4.2, 4.1, 4.1, 4.0], "spread": [0.0, 0.0, 0.0, 0.0]}}]}, "run_times": ["placing of the adsorbate's starts, by geometry alone: 11 s on 4 vCPUs (Intel Xeon).", "relaxations with a learned potential, and not DFT, 2 runs (131 atoms): 2 to 66 s each on one shared H100.", "anneals by molecular dynamics, and relaxations with a learned potential, and not DFT, 4 runs (131 atoms): 18 to 52 s each on one shared H100.", "search for poses with the learned potential PET-MAD-S 1.6.0 and D3 (131 atoms): 1,944 s on 16 vCPUs (AMD EPYC).", "r²SCAN+rVV10 relaxation, with the learned potential PET-MAD choosing the steps, 11 runs (84 to 131 atoms): 83 to 571 s each on 32 vCPUs (AMD EPYC).", "r²SCAN+rVV10 single point, with a search for lower electronic states, 16 runs (84 to 131 atoms): 666 to 2,305 s each on 32 vCPUs (AMD EPYC, Intel Xeon).", "r²SCAN+rVV10 relaxation of a molecule in the DFT code, with the learned potential PET-MAD choosing the steps (47 atoms): 48 s on 16 vCPUs (AMD EPYC).", "r²SCAN+rVV10 single point of a molecule in the DFT code, with a search for lower electronic states (47 atoms): 57 s on 16 vCPUs (AMD EPYC).", "search for the step's paths with the learned potential PET-MAD and D3(BJ), 3 runs (131 atoms): 3,276 to 6,308 s each on 16 vCPUs (AMD EPYC).", "r²SCAN+rVV10 search for saddles and their ends in the DFT code, with the learned potential PET-MAD choosing the steps, 3 runs (131 atoms): 2,587 to 11,825 s each on 32 vCPUs (AMD EPYC, Intel Xeon).", "rev-vdW-DF2 single point, with a search for lower electronic states, 3 runs (84 to 131 atoms): 474 to 584 s each on 32 vCPUs (AMD EPYC).", "optB88-vdW single point, with a search for lower electronic states, 3 runs (84 to 131 atoms): 460 to 570 s each on 32 vCPUs (AMD EPYC).", "RPBE single point, with a search for lower electronic states, 3 runs (84 to 131 atoms): 396 to 524 s each on 32 vCPUs (AMD EPYC, Intel Xeon).", "rev-vdW-DF2 single point of a molecule in the DFT code, with a search for lower electronic states (47 atoms): 36 s on 16 vCPUs (AMD EPYC).", "optB88-vdW single point of a molecule in the DFT code, with a search for lower electronic states (47 atoms): 43 s on 16 vCPUs (AMD EPYC).", "RPBE single point of a molecule in the DFT code, with a search for lower electronic states (47 atoms): 25 s on 16 vCPUs (AMD EPYC).", "rev-vdW-DF2 single points on 3 structures in the DFT code, with a search for lower electronic states, 3 runs (131 atoms): 1,399 to 2,961 s each on 32 vCPUs (Intel Xeon).", "optB88-vdW single points on 3 structures in the DFT code, with a search for lower electronic states, 3 runs (131 atoms): 1,478 to 3,024 s each on 32 vCPUs (Intel Xeon).", "RPBE single points on 3 structures in the DFT code, with a search for lower electronic states, 3 runs (131 atoms): 1,077 to 1,702 s each on 32 vCPUs (AMD EPYC).", "r²SCAN+rVV10 force constants by finite differences in the DFT code, 21 runs (84 to 131 atoms): 225 to 9,275 s each on 32 vCPUs (AMD EPYC, Intel Xeon).", "r²SCAN+rVV10 force constants by finite differences in the DFT code, 2 runs (47 atoms): 1,340 to 1,620 s each on 16 vCPUs (AMD EPYC)."]}